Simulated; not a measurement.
{"formula": "Y6BiSe3S2", "space_group": "C2/m", "property": "plasma frequency and Fermi velocity", "method": {"name": "r²SCAN", "program": "The DFT code and BoltzTraP2 26.3.1", "known_error": "In our tests on 28 metals, its plasma frequencies missed the measured ones by 13% in the median and were mostly too high, most of all in the magnets Fe and FeSn, at 1.7 and 2.6 times the measured."}, "notes": ["BoltzTraP2 interpolated the bands from 1453 irreducible k-points. The sums over the Fermi surface are at 300 K, without spin–orbit coupling. The plasma frequency is Drude's, unscreened. All electrons are taken to have one mean free path λ, which isn't calculated. Correlations that make electrons heavier are left out."], "structure": {"cell": {"a": 17.842, "b": 4.089, "c": 8.217, "beta": 103.47}, "sites": [["Y", "4i", 0.1733, 0, 0.5728], ["Y", "4i", 0.1745, 0, 0.111], ["Y", "4i", 0.49, 0, 0.7291], ["Bi", "2a", 0, 0, 0], ["Se", "2c", 0, 0, 0.5], ["Se", "4i", 0.3378, 0, 0.1668], ["S", "4i", 0.3314, 0, 0.6614]], "relaxed_in": "r²SCAN", "starting_structure": "a calculated one from the Alexandria database"}, "values": {"plasma_frequency_eV": 3.24, "rms_fermi_velocity_1e5_m_per_s": 4.82, "resistivity_times_mean_free_path_1e-16_ohm_m2": 24.8, "lowest_plasma_frequency_eV": 2.7, "highest_plasma_frequency_eV": 4.06, "resistivity_times_mean_free_path_along_best_axis_1e-16_ohm_m2": 17.3, "resistivity_times_mean_free_path_along_worst_axis_1e-16_ohm_m2": 34.3}, "ground_state": {"method": "r²SCAN", "program": "dft", "energy_above_hull_meV_per_atom": 55, "magnetic_order": "none"}, "notes_on_the_results": {"notes": ["The plasma frequency is 4.06 eV along b, 2.77 at 22° from the normal to the ab plane and 2.70 along [10−1], with a root mean square of 3.24. On their own k-mesh, these sums have 0.42 states per eV and atom at the Fermi level.", "The resistivity times λ is 17.3 × 10⁻¹⁶ Ω m² along b, 29.5 at 2° from the normal to the bc plane and 34.3 at 2° from c, with a harmonic mean of 24.8."]}, "run_times": {"this_property": ["r²SCAN single point with band energies, 7 runs (12 atoms, 160 k-points): from 11 s (bands at 85 k-points) to 53 s (bands at 1,453 k-points) on 16 vCPUs (AMD EPYC), summing to 3.1 min.", "BoltzTraP2, band interpolation and Boltzmann transport, 4 runs (12 atoms, 6 bands): from 3 s (85 irreducible k-points) to 14 s (1,453 irreducible k-points) on 4 vCPUs (AMD EPYC), summing to 25 s.", "Together these used 51 vCPU-minutes."]}}